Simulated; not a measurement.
{"formula": "Zr5NiRu4", "space_group": "P4/mmm", "property": "plasma frequency and Fermi velocity", "method": {"name": "r²SCAN", "program": "The DFT code and BoltzTraP2 26.3.1", "known_error": "In our tests on 28 metals, its plasma frequencies missed the measured ones by 13% in the median and were mostly too high, most of all in the magnets Fe and FeSn, at 1.7 and 2.6 times the measured."}, "notes": ["BoltzTraP2 interpolated the bands from 8514 irreducible k-points. The sums over the Fermi surface are at 300 K, without spin–orbit coupling. The plasma frequency is Drude's, unscreened. All electrons are taken to have one mean free path λ, which isn't calculated. Correlations that make electrons heavier are left out.", "These are the figures of the magnetic order that is given, and can change much with that order.", "The remaining notes are on the crystal's structure and ground state.", "r²SCAN can give a metal moments that are too large, or that the real one lacks, and can choose the wrong order."], "caution": "Some of these results are doubtful; see the notes after them.", "structure": {"cell": {"a": 3.253, "c": 16.206}, "sites": [["Zr", "1a", 0, 0, 0], ["Zr", "2g", 0, 0, 0.2018], ["Zr", "2g", 0, 0, 0.4029], ["Ni", "1d", 0.5, 0.5, 0.5], ["Ru", "2h", 0.5, 0.5, 0.1009], ["Ru", "2h", 0.5, 0.5, 0.3025]], "relaxed_in": "r²SCAN", "starting_structure": "a calculated one from the Alexandria database"}, "values": {"plasma_frequency_eV": 3.18, "rms_fermi_velocity_1e5_m_per_s": 4.74, "resistivity_times_mean_free_path_1e-16_ohm_m2": 26.1, "lowest_plasma_frequency_eV": 2.85, "highest_plasma_frequency_eV": 3.33, "resistivity_times_mean_free_path_along_best_axis_1e-16_ohm_m2": 24.7, "resistivity_times_mean_free_path_along_worst_axis_1e-16_ohm_m2": 29.7}, "ground_state": {"method": "r²SCAN", "program": "dft", "energy_above_hull_meV_per_atom": 36, "magnetic_order": "antiferromagnetic"}, "notes_on_the_results": {"notes": ["The plasma frequency is 3.33 eV in the ab plane and 2.85 along c, with a root mean square of 3.18. On their own k-mesh, these sums have 0.30 states per eV and atom at the Fermi level.", "The resistivity times λ is 24.7 × 10⁻¹⁶ Ω m² in the ab plane and 29.7 along c, with a harmonic mean of 26.1.", "These figures aren't quite converged: between the two densest k-meshes that were used, the lowest, the middle and the highest plasma frequency differ by 0.07, 0.11 and 0.11 eV, and their root mean square by 3%."]}, "run_times": {"this_property": ["r²SCAN single point with band energies, 59 runs (20 atoms, 256 k-points, spin-polarised): from 42 s (bands at 30 k-points) to 2.9 min (bands at 304 k-points) on 16 vCPUs, summing to 1.8 h.", "BoltzTraP2, band interpolation and Boltzmann transport, 6 runs (20 atoms, 24 bands): from 3 s (30 irreducible k-points) to 80 s (2,990 irreducible k-points) on 4 vCPUs (AMD EPYC), summing to 1.9 min.", "BoltzTraP2, band interpolation and Boltzmann transport (20 atoms, 24 bands, 8,514 irreducible k-points): 5.8 min on 32 vCPUs (Intel Xeon).", "Together these used 32 vCPU-hours."]}}